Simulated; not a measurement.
{"material": "Ni(111) on LiCl(001) (rock salt structure)", "family": "metal films on oxides and halides", "design": {"metal": "Ni(111)", "substrate": "LiCl(001)"}, "interface": "Ni(111) on LiCl(001) (rock salt structure)", "metal_structure": "fcc", "model": "A clean film on a clean face, at 0 K. It is strained to a common cell with at least six of its atoms to a layer, and never to a smaller one or a multiple of that, even where the two lattices match, so it usually meets the face at many different sites. The work of adhesion is the work to part them, or twice the metal's surface energy if that is less. The contact angle follows from it by the Young–Dupré equation.", "method": "r²SCAN+rVV10 with PAW at 450 eV, in the DFT code. The learned potential PET-MAD searched for the face's reconstruction and the film's placing, and DFT relaxed the lowest that it found, with the ceramic's lower half held and the film's outer layers rigid. There is no dipole correction. Each material's crystal and surface energy, and an insulator's band edges, were calculated once beforehand, and aren't among this design's timed runs.", "check_against_measurements": {"summary": "The work of adhesion was compared with published wetting, mostly read at second hand (Harding 1970, Ogino 1973, Li 1992, Gladkikh 2015, and others). Nearly all is of liquid drops, whose works were divided by 0.78, the median ratio of the liquids' measured tensions to the calculated surface energies. On 46 pairs, changes were 0.73 J/m² off, against 0.84 for predicting none, but changes of substrate alone were no better than predicting none, and Fe, Co and Ni on silica came out about 1 J/m² too low. So the least change is supported only for a change of metal. A single contact angle, fitted to all pairs, does better, at 0.60. Pairs that reacted in the laboratory were left out, though some are allowed here, such as Ti on MgO. The angle was not scored, and the height and the barrier are unchecked. Three pairs that were found later, on Y₂O₃ and BaTiO₃, were missed by 0.4 to 0.6 J/m², and leave those figures nearly as they are. Only 16 of the listed crystals were compared, so the rest are unchecked, as are films of Sb, Bi and compounds.", "properties": {"work of adhesion": {"bar": "missed, with an error in a change of 0.73 J/m² where at most 0.45 was allowed, and 73% of signs right where 80% were needed", "least_change_taken_as_resolved": "0.8 J/m²"}}, "failed": {"a work of adhesion's change between two substrates": "an error in a change of 0.68 J/m², against a bar of 0.45 and 0.60 for predicting no change"}}, "warnings": ["The pair was screened for reactions by a potential with no spin, which can miss this metal's."], "work_of_adhesion_J_per_m2": 0.46, "work_to_part_J_per_m2": 0.46, "work_to_part_before_sides_relax_J_per_m2": 0.55, "work_to_part_by_PET_MAD_J_per_m2": 0.32, "given_back_as_sides_relax_J_per_m2": {"film": 0.05, "ceramic": 0.04}, "contact_angle_degrees": 144, "metal_surface_energy_J_per_m2": 2.47, "ceramic_surface_energy_mean_of_both_faces_J_per_m2": 0.29, "first_layer_above_highest_ceramic_atom_angstrom": 2.64, "first_layer_to_nearest_ceramic_atom": {"Ni–Cl": {"least_angstrom": 2.58, "mean_angstrom": 3.09, "film_atoms": 15, "film_atoms_near_the_least": 4, "near_means_within_angstrom": 0.35}, "Ni–Li": {"least_angstrom": 2.77, "mean_angstrom": 3.04, "film_atoms": 15, "film_atoms_near_the_least": 11, "near_means_within_angstrom": 0.35}}, "in_the_top_angstrom_of_a_cell_of_the_bare_face": "1 Cl and 1 Li", "area_angstrom2": 77.4, "film_principal_strains": [0.0153, -0.023], "angle_as_laid_between_film_shortest_in_plane_bond_and_face_shortest_repeat_degrees": 0.0, "k_mesh": [4, 3, 1], "electron_barrier_with_HSE06_edges_eV": 3.81, "ceramic_HSE06_gap_on_its_mesh_eV": 7.91, "barrier_range_over_the_middle_atoms_eV": 0.13, "barrier_definition": "The bulk's HSE06 conduction edge, lined up on the electrostatic potential at the slab's middle atoms, less the slab's r²SCAN+rVV10 Fermi level. The range is the span of those atoms' line-ups. That span is between single sites of a thin, relaxed slab, and isn't the mean's error. In 173 test designs the innermost atoms alone moved the mean by at most about 0.25 eV.", "bulk_HSE06_and_r2SCAN_edges_seconds_on_16_CPUs": 10, "crystals": ["LiCl is indexed in Fm-3m, with a = 5.080 Å, as DFT relaxed it. It started from the Crystallography Open Database's entry 1010326, which PET-MAD relaxed first."], "structure_relaxed_by_PET_MAD": {"cell_angstrom": [[-7.184, 0.0, 0.0], [-3.592, -10.776, 0.0], [0.0, 0.0, 27.349]], "elements": ["Cl", "Cl", "Cl", "Cl", "Cl", "Cl", "Li", "Li", "Li", "Li", "Li", "Li", "Cl", "Cl", "Cl", "Cl", "Cl", "Cl", "Li", "Li", "Li", "Li", "Li", "Li", "Cl", "Cl", "Cl", "Cl", "Cl", "Cl", "Li", "Li", "Li", "Li", "Li", "Li", "Cl", "Cl", "Cl", "Cl", "Cl", "Cl", "Li", "Li", "Li", "Li", "Li", "Li", "Ni", "Ni", "Ni", "Ni", "Ni", "Ni", "Ni", "Ni", "Ni", "Ni", "Ni", "Ni", "Ni", "Ni", "Ni", "Ni", "Ni", "Ni", "Ni", "Ni", "Ni", "Ni", "Ni", "Ni", "Ni", "Ni", "Ni", "Ni", "Ni", "Ni", "Ni", "Ni", "Ni", "Ni", "Ni", "Ni", "Ni", "Ni", "Ni", "Ni", "Ni", "Ni", "Ni", "Ni", "Ni", "Ni", "Ni", "Ni", "Ni", "Ni", "Ni", "Ni", "Ni", "Ni", "Ni", "Ni", "Ni", "Ni", "Ni", "Ni"], "positions_angstrom": [[-5.389, -5.391, 5.5], [-5.389, -1.799, 5.5], [-8.981, -5.391, 5.5], [-1.797, -1.799, 5.5], [-5.389, -8.983, 5.5], [-8.981, -8.983, 5.5], [-7.186, -7.187, 5.667], [-7.186, -3.595, 5.667], [-3.594, -7.187, 5.667], [-3.594, -3.595, 5.667], [-3.594, -0.003, 5.667], [-0.002, -0.003, 5.667], [-7.184, -7.184, 8.105], [-7.184, -3.592, 8.105], [-3.592, -7.184, 8.105], [-3.592, -3.592, 8.105], [-3.592, 0.0, 8.105], [0.0, 0.0, 8.105], [-5.388, -5.388, 8.105], [-5.388, -1.796, 8.105], [-1.796, -5.388, 8.105], [-1.796, -1.796, 8.105], [-5.388, -8.98, 8.105], [-8.98, -8.98, 8.105], [-5.374, -5.39, 10.752], [-5.375, -1.82, 10.688], [-1.788, -5.389, 10.815], [-1.782, -1.83, 10.714], [-5.37, -8.949, 10.698], [-8.969, -8.941, 10.728], [-7.176, -7.19, 10.558], [-7.175, -3.575, 10.582], [-3.58, -7.19, 10.557], [-3.581, -3.576, 10.557], [-3.581, 0.002, 10.62], [0.01, 0.003, 10.61], [-7.11, -7.211, 13.428], [-7.115, -3.556, 13.392], [-3.603, -7.21, 13.434], [-3.613, -3.548, 13.419], [-3.564, -0.001, 13.172], [0.024, -0.012, 13.206], [-5.365, -5.383, 13.249], [-5.36, -1.747, 13.216], [-1.765, -5.374, 13.364], [-1.772, -1.749, 13.3], [-5.365, -9.038, 13.23], [-8.947, -9.044, 13.316], [-13.728, -3.184, 15.755], [-8.92, -3.165, 15.932], [-14.914, -5.329, 15.94], [-11.297, -3.184, 15.747], [-10.111, -5.329, 15.942], [-8.922, -7.49, 15.926], [-12.513, -5.344, 15.96], [-11.3, -7.482, 15.741], [-10.117, -9.652, 15.905], [-13.73, -7.482, 15.741], [-12.514, -9.653, 15.939], [-7.723, -1.002, 15.877], [-14.909, -9.654, 15.904], [-10.117, -1.004, 15.889], [-12.511, -1.019, 15.929], [-13.712, -1.802, 17.843], [-8.918, -1.768, 17.867], [-7.713, -3.934, 17.873], [-11.311, -1.804, 17.845], [-10.125, -3.934, 17.872], [-8.919, -6.089, 17.894], [-12.511, -3.917, 17.828], [-11.313, -6.108, 17.874], [-10.126, -8.25, 17.855], [-13.71, -6.107, 17.873], [-12.511, -8.216, 17.803], [-11.313, -10.403, 17.89], [-14.896, -8.25, 17.856], [-13.711, -10.402, 17.891], [-16.104, -10.403, 17.886], [-6.522, -0.386, 19.848], [-8.917, -0.386, 19.848], [-7.719, -2.541, 19.848], [-11.311, -0.386, 19.848], [-10.114, -2.541, 19.848], [-8.917, -4.696, 19.848], [-12.509, -2.541, 19.848], [-11.311, -4.696, 19.848], [-10.114, -6.851, 19.848], [-13.706, -4.696, 19.848], [-12.509, -6.851, 19.848], [-11.311, -9.006, 19.848], [-14.903, -6.851, 19.848], [-13.706, -9.006, 19.848], [-16.101, -9.006, 19.848], [-13.706, -3.259, 21.849], [-8.917, -3.259, 21.849], [-14.903, -5.414, 21.849], [-11.311, -3.259, 21.849], [-10.114, -5.414, 21.849], [-8.917, -7.57, 21.849], [-12.509, -5.414, 21.849], [-11.311, -7.57, 21.849], [-10.114, -9.725, 21.849], [-13.706, -7.57, 21.849], [-12.509, -9.725, 21.849], [-7.719, -1.104, 21.849], [-14.903, -9.725, 21.849], [-10.114, -1.104, 21.849], [-12.509, -1.104, 21.849]]}, "structure_relaxed_by_DFT": {"cell_angstrom": [[-7.184, 0.0, 0.0], [-3.592, -10.776, 0.0], [0.0, 0.0, 27.349]], "elements": ["Cl", "Cl", "Cl", "Cl", "Cl", "Cl", "Li", "Li", "Li", "Li", "Li", "Li", "Cl", "Cl", "Cl", "Cl", "Cl", "Cl", "Li", "Li", "Li", "Li", "Li", "Li", "Cl", "Cl", "Cl", "Cl", "Cl", "Cl", "Li", "Li", "Li", "Li", "Li", "Li", "Cl", "Cl", "Cl", "Cl", "Cl", "Cl", "Li", "Li", "Li", "Li", "Li", "Li", "Ni", "Ni", "Ni", "Ni", "Ni", "Ni", "Ni", "Ni", "Ni", "Ni", "Ni", "Ni", "Ni", "Ni", "Ni", "Ni", "Ni", "Ni", "Ni", "Ni", "Ni", "Ni", "Ni", "Ni", "Ni", "Ni", "Ni", "Ni", "Ni", "Ni", "Ni", "Ni", "Ni", "Ni", "Ni", "Ni", "Ni", "Ni", "Ni", "Ni", "Ni", "Ni", "Ni", "Ni", "Ni", "Ni", "Ni", "Ni", "Ni", "Ni", "Ni", "Ni", "Ni", "Ni", "Ni", "Ni", "Ni", "Ni", "Ni", "Ni"], "positions_angstrom": [[-5.389, -5.391, 5.5], [-5.389, -1.799, 5.5], [-8.981, -5.391, 5.5], [-1.797, -1.799, 5.5], [-5.389, -8.983, 5.5], [-8.981, -8.983, 5.5], [-7.186, -7.187, 5.667], [-7.186, -3.595, 5.667], [-3.594, -7.187, 5.667], [-3.594, -3.595, 5.667], [-3.594, -0.003, 5.667], [-0.002, -0.003, 5.667], [-7.184, -7.184, 8.105], [-7.184, -3.592, 8.105], [-3.592, -7.184, 8.105], [-3.592, -3.592, 8.105], [-3.592, 0.0, 8.105], [0.0, 0.0, 8.105], [-5.388, -5.388, 8.105], [-5.388, -1.796, 8.105], [-1.796, -5.388, 8.105], [-1.796, -1.796, 8.105], [-5.388, -8.98, 8.105], [-8.98, -8.98, 8.105], [-5.382, -5.391, 10.661], [-5.386, -1.795, 10.632], [-1.795, -5.392, 10.694], [-1.792, -1.806, 10.646], [-5.381, -8.976, 10.644], [-8.98, -8.966, 10.662], [-7.173, -7.192, 10.648], [-7.175, -3.583, 10.643], [-3.594, -7.191, 10.642], [-3.595, -3.581, 10.647], [-3.588, 0.0, 10.627], [0.003, -0.001, 10.614], [-7.146, -7.201, 13.224], [-7.155, -3.566, 13.184], [-3.616, -7.204, 13.236], [-3.614, -3.562, 13.204], [-3.586, -0.004, 13.135], [0.001, -0.011, 13.169], [-5.387, -5.374, 13.191], [-5.382, -1.783, 13.166], [-1.784, -5.372, 13.235], [-1.793, -1.78, 13.173], [-5.387, -8.998, 13.189], [-8.968, -9.004, 13.2], [-13.72, -3.198, 15.798], [-8.919, -3.181, 15.914], [-14.913, -5.342, 15.941], [-11.303, -3.2, 15.772], [-10.111, -5.342, 15.944], [-8.92, -7.491, 15.913], [-12.513, -5.343, 15.964], [-11.304, -7.489, 15.753], [-10.117, -9.658, 15.905], [-13.723, -7.491, 15.766], [-12.513, -9.648, 15.943], [-7.721, -1.025, 15.871], [-14.906, -9.66, 15.902], [-10.117, -1.027, 15.886], [-12.51, -1.034, 15.937], [-13.708, -1.793, 17.864], [-8.918, -1.773, 17.863], [-7.718, -3.936, 17.889], [-11.313, -1.796, 17.865], [-10.12, -3.935, 17.884], [-8.919, -6.094, 17.901], [-12.509, -3.926, 17.848], [-11.317, -6.106, 17.884], [-10.123, -8.253, 17.86], [-13.705, -6.105, 17.885], [-12.51, -8.231, 17.823], [-11.315, -10.405, 17.902], [-14.9, -8.255, 17.862], [-13.706, -10.404, 17.903], [-16.103, -10.403, 17.898], [-6.521, -0.378, 19.876], [-8.916, -0.378, 19.876], [-7.718, -2.533, 19.876], [-11.31, -0.378, 19.876], [-10.113, -2.533, 19.876], [-8.916, -4.688, 19.876], [-12.508, -2.533, 19.876], [-11.31, -4.688, 19.876], [-10.113, -6.844, 19.876], [-13.705, -4.688, 19.876], [-12.508, -6.844, 19.876], [-11.31, -8.999, 19.876], [-14.902, -6.844, 19.876], [-13.705, -8.999, 19.876], [-16.099, -8.999, 19.876], [-13.705, -3.252, 21.877], [-8.916, -3.252, 21.877], [-14.902, -5.407, 21.877], [-11.31, -3.252, 21.877], [-10.113, -5.407, 21.877], [-8.916, -7.562, 21.877], [-12.508, -5.407, 21.877], [-11.31, -7.562, 21.877], [-10.113, -9.717, 21.877], [-13.705, -7.562, 21.877], [-12.508, -9.717, 21.877], [-7.718, -1.096, 21.877], [-14.902, -9.717, 21.877], [-10.113, -1.096, 21.877], [-12.508, -1.096, 21.877]]}, "run_times": ["search of a film's placings with PET-MAD (108 atoms): 61 s on 16 vCPUs (AMD EPYC).", "r²SCAN+rVV10 relaxation of a slab (108 atoms): 417 s on 60 vCPUs (AMD EPYC).", "r²SCAN+rVV10 relaxation of a slab, 4 runs (48 to 60 atoms): 46 to 302 s each on 16 vCPUs (AMD EPYC, Intel Xeon).", "r²SCAN+rVV10 levels of a slab (108 atoms): 213 s on 60 vCPUs (Intel Xeon)."]}